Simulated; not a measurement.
{"material": "amorphous SiO₂/largely crystalline HfO₂ with an oxide layer of 50% Eu and 50% Rb", "family": "dipole layers between amorphous silica and largely crystalline hafnia", "design": {"dopant": "Eu", "codopant": "Rb", "share": 50}, "added_cations_1e14_per_cm2": {"Eu": 3.63, "Rb": 3.63}, "method": "Learned potentials made this structure. NEP89 quenched the two films, and PET-MAD relaxed them, and then, with every mass set to 25 u, melted the middle of the stack at 5000 K, held it at 3200 K for 4.5 ps, cooled it to 1400 K in 9 ps and then to 100 K, and relaxed it. r²SCAN in VASP at 420 eV (PAW, Γ point, dipole correction) then relaxed it for up to 12 steps, towards 0.12 eV/Å. Atoms tagged 0 stayed where the potentials put them, and those tagged 2 moved as one body. A threshold shift is the vacuum step of a blank, which is the same stack with a layer of HfO₂, less this stack's. The learned potential is poor for open 4f shells, so it melted Y in place of Eu, and only the DFT relaxation tells the two apart. There Eu is trivalent, with its 4f electrons held in the core, so their levels are left out of the gap. Our DFT code has no PAW file of Eu, Gd or Yb with 4f in the core, so VASP calculated these cells. The undoped ones are our DFT code's.", "check_against_measurements": "This method missed its check: for six elements, differences between mean shifts were 0.32 V off, where 0.25 was allowed and predicting no change gives 0.44. That supports a large change's direction, and not its size. The other quantities are unchecked. No measured shift was compared for Eu. No measured shift was compared for Rb.", "limits": "There is no silicon channel, gate metal or fixed charge, and the layer was put at the interface by hand. The potentials have no explicit long-range electrostatics. PET-MAD's energies favour large dipoles more than r²SCAN's do, so it probably exaggerates differences between layers. The slab's free faces can set its gap. The melt's height is fixed by an assumed volume for each oxide, which the added thickness mostly repeats.", "note": "This is one small glass. Its step scatters from glass to glass by 0.6 to 1.2 V, depending on the layer, so only the mean of many is a prediction. A state's shares are of its weight inside VASP's PAW spheres, and another division would give other shares.", "zero_of_the_shifts": "The blank only adds HfO₂ to HfO₂, which should shift nothing, yet its vacuum step lies 0.26 ± 0.05 V from that of the stack with no layer, for an unknown cause. So the zero of these shifts is unsure by about that much, and those from the blank were mostly more negative than the measured ones.", "threshold_shift_of_all_cells_V": {"mean": -1.35, "standard_error": 0.097, "cells": 124, "mean_from_the_stack_with_no_layer": -1.085}, "r2SCAN": {"vacuum_step_hafnia_less_silica_eV": -0.465, "slab_gap_eV": 4.203, "highest_filled_state_shares": {"O": 0.69, "Si": 0.0, "Hf": 0.02, "Eu": 0.28, "Rb": 0.01}, "lowest_empty_state_shares": {"O": 0.38, "Si": 0.17, "Hf": 0.2, "Eu": 0.19, "Rb": 0.06}, "threshold_shift_V": -1.325, "largest_force_left_eV_per_angstrom": 0.374, "dopants": {"Eu": {"effective_coordination_number": 5.06, "oxygen_bond_angstrom": 2.286, "share_of_its_oxygens_on_Si": 0.24, "share_of_its_oxygens_on_Hf": 0.82}, "Rb": {"effective_coordination_number": 5.95, "oxygen_bond_angstrom": 2.918, "share_of_its_oxygens_on_Si": 0.52, "share_of_its_oxygens_on_Hf": 0.57}}, "Si_O_Si_bridges": 45, "oxygens_on_one_Si": 6, "O_O_bonds": 0}, "structure_from_the_learned_potentials": {"cell_angstrom": [10.5, 10.5, 29.0], "elements": "O O Si O Si O Si O O O O Si O Si O O Si O O O O O O Si O O O O Si O O O Si Si Si O O Si O O Si O Si O O Si Si O O Si O Si Si O Si Si O O O O O O O O O O O Si O O Si Si Hf O O Hf O Hf Hf O O O O O O Hf O Hf O O O O O Hf Hf O Hf Hf O O Hf Hf O O Hf Hf Hf O O Hf O Hf O O O O O O Hf Hf O O O Hf O Hf O O O O O O O O O O O O Hf O O O Hf Hf Eu Eu O O Eu Rb O O Rb Eu Rb Rb O O O O", "tags": "1110001100010010101011111100111101111010010011000101000010111001101101012222221122122222112122221221112112112121112222121212112111211111211211211111111111111111", "positions_angstrom": [[7.12, 3.228, 10.772], [3.204, 5.249, 10.151], [0.474, 6.258, 10.837], [10.055, 2.446, 8.991], [4.059, 4.326, 6.041], [10.076, 6.903, 7.833], [3.145, 5.582, 11.739], [7.904, 1.388, 12.304], [9.13, 8.247, 5.954], [6.52, 6.773, 7.796], [8.006, 0.011, 5.886], [4.752, 9.522, 10.339], [5.602, 4.932, 5.975], [1.937, 6.441, 5.733], [1.124, 7.315, 9.788], [5.473, 0.71, 6.624], [5.85, 6.078, 11.67], [7.048, 4.171, 8.028], [7.062, 7.074, 12.139], [9.766, 10.467, 7.739], [9.102, 0.353, 10.184], [5.575, 8.205, 9.957], [4.594, 9.973, 11.92], [3.701, 0.791, 9.36], [4.858, 3.378, 9.356], [9.724, 6.979, 11.588], [3.003, 5.303, 5.195], [2.064, 6.485, 7.358], [8.848, 0.244, 11.756], [5.981, 4.892, 12.712], [2.016, 3.234, 9.24], [3.267, 4.412, 12.808], [3.913, 1.186, 6.468], [8.318, 7.768, 11.38], [6.363, 4.016, 9.567], [5.297, 0.364, 9.527], [1.635, 6.196, 11.997], [9.46, 9.825, 6.249], [6.134, 5.543, 10.157], [7.665, 1.368, 8.081], [1.809, 9.397, 5.991], [8.101, 7.788, 9.775], [6.841, 5.403, 6.973], [6.835, 9.361, 8.0], [8.294, 9.244, 12.034], [0.587, 3.204, 10.007], [6.793, 7.977, 8.855], [0.389, 10.054, 5.465], [3.007, 0.001, 5.758], [3.625, 0.825, 12.183], [3.948, 2.685, 5.749], [3.399, 4.075, 9.059], [1.074, 7.456, 8.194], [0.328, 6.162, 5.428], [9.141, 1.09, 8.755], [9.542, 6.713, 6.306], [2.1, 0.318, 12.444], [3.537, 4.511, 7.522], [1.048, 2.034, 14.15], [6.438, 2.722, 13.689], [0.147, 4.769, 10.287], [3.166, 1.264, 7.913], [1.465, 8.93, 7.553], [0.672, 2.432, 11.445], [4.337, 6.705, 11.894], [2.218, 7.992, 5.229], [10.172, 0.291, 12.682], [7.467, 2.997, 12.433], [8.254, 5.712, 6.193], [3.45, 1.618, 10.75], [6.946, 0.243, 7.13], [0.879, 1.396, 12.709], [9.747, 8.638, 23.368], [2.743, 2.141, 21.799], [7.992, 4.545, 23.794], [7.996, 0.731, 22.279], [9.742, 2.143, 21.796], [4.494, 0.731, 22.282], [2.653, 7.437, 19.613], [7.809, 3.404, 19.402], [2.744, 7.388, 21.782], [0.995, 9.783, 23.8], [7.99, 9.845, 16.427], [7.998, 9.787, 23.8], [9.746, 4.861, 21.98], [6.246, 8.64, 23.372], [6.244, 10.115, 21.99], [0.997, 5.976, 22.262], [8.594, 3.99, 13.009], [9.038, 7.02, 14.746], [4.492, 9.786, 23.805], [7.988, 0.959, 20.173], [9.75, 7.389, 21.78], [2.746, 3.394, 23.38], [6.245, 3.397, 23.375], [7.993, 2.101, 23.751], [2.74, 2.377, 19.552], [9.744, 3.395, 23.378], [9.747, 10.115, 21.984], [6.333, 5.869, 18.132], [4.522, 10.334, 18.062], [4.714, 3.694, 14.08], [4.496, 2.099, 23.756], [4.652, 3.403, 19.167], [6.347, 7.274, 19.592], [0.995, 0.73, 22.278], [9.737, 2.304, 19.642], [2.395, 3.642, 17.952], [0.995, 7.34, 23.738], [9.732, 7.564, 19.674], [0.996, 4.539, 23.796], [8.202, 4.943, 18.107], [2.641, 1.057, 17.986], [9.832, 6.245, 18.062], [6.245, 4.862, 21.974], [7.998, 7.346, 23.733], [6.24, 2.142, 21.795], [2.747, 4.859, 21.982], [0.978, 4.865, 18.584], [7.996, 5.98, 22.26], [4.477, 6.605, 20.124], [4.497, 4.543, 23.796], [8.086, 6.135, 20.106], [2.745, 8.637, 23.37], [1.036, 0.979, 20.068], [7.934, 10.137, 18.413], [0.991, 2.096, 23.752], [3.007, 9.068, 18.542], [4.016, 1.628, 13.491], [6.322, 1.018, 18.107], [6.247, 7.392, 21.781], [0.977, 6.186, 20.16], [2.551, 6.204, 18.011], [0.963, 8.677, 19.874], [1.011, 3.487, 20.07], [9.928, 3.65, 18.078], [4.499, 7.346, 23.733], [5.352, 5.157, 15.307], [6.189, 2.228, 19.697], [2.745, 10.114, 21.986], [7.98, 8.632, 19.811], [4.434, 0.945, 20.074], [4.496, 5.978, 22.261], [1.019, 10.142, 18.393], [9.629, 8.609, 16.018], [4.312, 4.751, 17.33], [3.76, 3.145, 15.752], [3.236, 9.716, 9.711], [7.532, 5.459, 14.459], [6.252, 10.292, 14.317], [8.04, 4.461, 16.252], [0.982, 9.991, 16.295], [8.979, 1.967, 15.677], [2.658, 1.25, 15.668], [1.4, 8.486, 13.438], [0.574, 4.729, 14.329], [9.773, 8.904, 18.127], [5.891, 8.895, 18.464], [4.27, 10.429, 16.149], [9.704, 0.884, 18.239]]}, "structure_after_r2SCAN": {"cell_angstrom": [10.5, 10.5, 29.0], "elements": "O O Si O Si O Si O O O O Si O Si O O Si O O O O O O Si O O O O Si O O O Si Si Si O O Si O O Si O Si O O Si Si O O Si O Si Si O Si Si O O O O O O O O O O O Si O O Si Si Hf O O Hf O Hf Hf O O O O O O Hf O Hf O O O O O Hf Hf O Hf Hf O O Hf Hf O O Hf Hf Hf O O Hf O Hf O O O O O O Hf Hf O O O Hf O Hf O O O O O O O O O O O O Hf O O O Hf Hf Eu Eu O O Eu Rb O O Rb Eu Rb Rb O O O O", "tags": "1110001100010010101011111100111101111010010011000101000010111001101101012222221122122222112122221221112112112121112222121212112111211111211211211111111111111111", "positions_angstrom": [[7.13, 3.138, 10.629], [3.203, 5.258, 10.125], [0.51, 6.262, 10.875], [10.055, 2.446, 8.991], [4.059, 4.326, 6.041], [10.076, 6.903, 7.833], [3.127, 5.554, 11.723], [7.682, 1.221, 12.094], [9.13, 8.247, 5.954], [6.52, 6.773, 7.796], [8.006, 0.011, 5.886], [4.704, 9.429, 10.304], [5.602, 4.932, 5.975], [1.937, 6.441, 5.733], [1.12, 7.294, 9.779], [5.473, 0.71, 6.624], [5.846, 5.967, 11.604], [7.048, 4.171, 8.028], [7.065, 6.933, 12.093], [9.766, 10.467, 7.739], [9.186, 0.289, 10.16], [5.577, 8.146, 9.947], [4.437, 9.791, 11.888], [3.659, 0.695, 9.329], [4.816, 3.318, 9.349], [9.706, 6.905, 11.574], [3.003, 5.303, 5.195], [2.064, 6.485, 7.358], [8.79, 0.16, 11.707], [5.95, 4.682, 12.521], [2.006, 3.215, 9.249], [3.191, 4.319, 12.725], [3.913, 1.186, 6.468], [8.312, 7.674, 11.36], [6.326, 3.964, 9.511], [5.262, 0.321, 9.577], [1.679, 6.26, 12.018], [9.46, 9.825, 6.249], [6.1, 5.494, 10.078], [7.665, 1.368, 8.081], [1.809, 9.397, 5.991], [8.102, 7.752, 9.755], [6.841, 5.403, 6.973], [6.835, 9.361, 8.0], [8.252, 9.156, 11.996], [0.589, 3.163, 10.047], [6.793, 7.977, 8.855], [0.389, 10.054, 5.465], [3.007, 0.001, 5.758], [3.437, 0.619, 12.128], [3.948, 2.685, 5.749], [3.376, 4.058, 9.057], [1.074, 7.456, 8.194], [0.328, 6.162, 5.428], [9.141, 1.09, 8.755], [9.542, 6.713, 6.306], [1.932, 0.086, 12.434], [3.537, 4.511, 7.522], [1.071, 1.965, 14.112], [6.403, 2.62, 13.56], [0.212, 4.735, 10.376], [3.166, 1.264, 7.913], [1.465, 8.93, 7.553], [0.649, 2.293, 11.426], [4.368, 6.622, 11.926], [2.218, 7.992, 5.229], [9.969, 0.317, 12.814], [7.409, 2.86, 12.272], [8.254, 5.712, 6.193], [3.272, 1.446, 10.714], [6.946, 0.243, 7.13], [0.804, 1.262, 12.713], [9.798, 8.082, 22.971], [2.794, 1.585, 21.402], [8.043, 3.989, 23.398], [8.046, 0.175, 21.883], [9.792, 1.587, 21.4], [4.545, 0.175, 21.886], [2.69, 6.879, 19.244], [7.842, 2.864, 19.098], [2.794, 6.833, 21.386], [1.046, 9.227, 23.403], [7.993, 9.51, 16.038], [8.049, 9.231, 23.404], [9.796, 4.306, 21.583], [6.296, 8.084, 22.975], [6.294, 9.56, 21.594], [1.048, 5.421, 21.866], [8.59, 3.778, 12.846], [9.015, 6.656, 14.623], [4.542, 9.23, 23.409], [8.038, 0.409, 19.777], [9.801, 6.833, 21.383], [2.796, 2.838, 22.984], [6.295, 2.842, 22.979], [8.044, 1.545, 23.355], [2.79, 1.858, 19.259], [9.794, 2.839, 22.982], [9.797, 9.56, 21.588], [6.453, 5.446, 17.792], [4.564, 9.821, 17.773], [4.671, 3.513, 13.9], [4.547, 1.543, 23.359], [4.646, 2.867, 18.964], [6.417, 6.8, 19.243], [1.046, 0.174, 21.882], [9.785, 1.726, 19.286], [2.38, 2.994, 17.504], [1.046, 6.785, 23.342], [9.803, 7.025, 19.248], [1.046, 3.983, 23.4], [8.261, 4.409, 17.856], [2.727, 0.472, 17.82], [9.908, 5.63, 17.746], [6.296, 4.306, 21.578], [8.049, 6.791, 23.337], [6.291, 1.586, 21.399], [2.798, 4.303, 21.586], [1.012, 4.281, 18.206], [8.046, 5.424, 21.864], [4.525, 6.045, 19.686], [4.547, 3.988, 23.4], [8.141, 5.62, 19.732], [2.796, 8.082, 22.974], [1.041, 0.436, 19.723], [7.981, 9.616, 18.016], [1.042, 1.54, 23.356], [3.097, 8.446, 18.108], [3.896, 1.511, 13.351], [6.358, 0.502, 17.757], [6.298, 6.836, 21.385], [1.043, 5.632, 19.774], [2.536, 5.658, 17.632], [1.012, 8.124, 19.467], [1.07, 2.946, 19.709], [9.946, 3.076, 17.749], [4.549, 6.79, 23.337], [5.111, 5.131, 15.046], [6.235, 1.692, 19.345], [2.796, 9.558, 21.59], [8.08, 8.099, 19.392], [4.521, 0.374, 19.73], [4.546, 5.422, 21.865], [1.067, 9.601, 18.046], [9.746, 8.488, 15.404], [4.43, 4.386, 17.152], [4.229, 2.73, 15.652], [3.238, 9.587, 9.56], [7.469, 5.174, 14.362], [6.238, 10.388, 14.165], [7.912, 3.926, 16.037], [1.18, 9.631, 16.016], [9.055, 1.641, 15.381], [2.659, 1.124, 15.621], [3.472, 7.691, 14.799], [0.471, 4.629, 14.076], [9.839, 8.332, 17.623], [5.966, 8.398, 18.098], [4.251, 10.042, 15.879], [9.767, 0.322, 17.879]]}, "run_times": ["melt and quench of 2 cells with the learned potential PET-MAD, 64 runs (160 atoms): 1,997 to 6,272 s each on 4 vCPUs (AMD EPYC, Intel Xeon).", "r²SCAN relaxation in VASP, 124 runs (160 atoms): 859 to 5,820 s each on 16 vCPUs (AMD EPYC, Intel Xeon).", "HSE06 single point in VASP, 4 runs (160 atoms): 1,174 to 1,704 s each on 16 vCPUs (AMD EPYC).", "r²SCAN relaxation in VASP, with no result as it passed its time limit: 24,004 s on 16 vCPUs (AMD EPYC)."]}